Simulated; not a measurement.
{"formula": "Lu3AlO6", "space_group": "Cmc2_1", "property": "spin–orbit splittings at the band edges", "method": {"name": "r²SCAN with spin–orbit coupling", "program": "dft", "known_error": "In our tests on 11 semiconductors with no atom heavier than tellurium, r²SCAN's split-off energies were typically 5% under the measured ones (in Carrier and Wei, arXiv:cond-mat/0403409), while its gaps are usually too narrow, and its spin splittings have had only one test against measurement (Sakano et al., arXiv:1205.3005)."}, "notes": ["The bands, and so the gap, were made self-consistent with spin–orbit coupling, with no atom moved.", "r²SCAN puts lutetium's filled 4f level too high, so it may form the valence top here or mix into it, where a real crystal's doesn't.", "Coordinates of k are in the reciprocal axes of the conventional cell.", "The remaining notes are on the crystal's structure and ground state.", "The gap in r²SCAN is typically 20 to 30% too narrow, by our tests."], "structure": {"cell": {"a": 8.642, "b": 10.806, "c": 5.269}, "sites": [["Lu", "4a", 0, 0.1023, 0], ["Lu", "8b", 0.192, 0.3947, 0.0486], ["Al", "4a", 0, 0.3049, 0.5818], ["O", "4a", 0, 0.2852, 0.2499], ["O", "4a", 0, 0.4572, 0.7091], ["O", "8b", 0.1553, 0.2367, 0.7508], ["O", "8b", 0.1609, 0.0178, 0.2749]], "relaxed_in": "r²SCAN", "starting_structure": "a calculated one from the Materials Project"}, "values": {"r²SCAN_gap_without_the_coupling_eV": 4.67, "r²SCAN_gap_with_the_coupling_eV": 4.59, "valence_top_at": "near k = (0.08, 1, 0)", "conduction_bottom_at": "Γ", "valence_spin_splitting_meV": 5, "valence_spin_splitting_coefficient_α_eV_Å": "under 0.05", "conduction_spin_splitting_meV": 0, "conduction_spin_splitting_coefficient_α_eV_Å": "under 0.05"}, "ground_state": {"method": "r²SCAN", "program": "dft", "energy_above_hull_meV_per_atom": 30, "magnetic_order": "none"}, "notes_on_the_results": {"notes": ["Without the coupling, neither edge is a threefold level that lies clear of the other bands, so no split-off energy is given.", "Spins at the valence edge: the band's two branches lie 5.0 meV apart. The edge lies 0.061 Å⁻¹ from the zone-boundary point k = (0, 1, 0), where time reversal makes them meet, and 1.8 meV higher than the band there. Near that point they have no splitting that is linear in k, or one with a coefficient under 0.05 eV Å. The fit gives about 0.046, which is too small to be resolved here.", "Spins at the conduction edge: the band's two branches lie within 1 meV of each other. Near Γ they have no splitting that is linear in k, or one with a coefficient under 0.05 eV Å. The fit gives about 0.026, which is too small to be resolved here."]}, "run_times": {"this_property": ["r²SCAN+SOC single point with band energies (20 atoms, 48 k-points, with a search for the band edges over many further k-points): 78 s on 16 vCPUs (AMD EPYC)."]}}